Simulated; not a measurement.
{"formula": "Y2(CN2)3", "space_group": "R-3c", "property": "point defect", "of": {"defect": "Hf on Y's site"}, "method": {"name": "DD-RSH-CAM supercell at one k-point, with the atoms held where r²SCAN left them after a search in PBEsol, and corrected for its size", "program": "VASP 6.6.1, with our DFT code for the band gap and the permittivities, and pydefect 0.10.1 for the correction", "known_error": "Seventeen donors' levels were 0.19 eV from measured ones on average, but the six deeper than 0.1 eV were 0.4 off and the worst 1.7."}, "notes": ["Charges from +1 to −3 were calculated, in a supercell of 66 atoms whose images lie 10.6 Å apart. There, at one mean-value k-point, away from Γ, VASP relaxed 22 defect structures with PBEsol, and then, with r²SCAN, the best at each charge that the defect held. A relaxation stops, often at its first step in the second functional, once it is predicted to gain under 4 meV more in the first or 8 meV in the second, and that gain is counted. One that runs out of steps may have up to 50 meV left. The size correction (after Kumagai and Oba) uses a static permittivity of 6.0 to 12.7 by axis.", "Where Hf has a partly filled d or f shell, its levels are less sure, since its structures and spins come from semilocal functionals, and a hybrid too can misplace such a shell.", "Each charge's spin was chosen at a k-point that splits degenerate levels, and in PBEsol unless another came close there, so a higher one may be the true one. Only the nearest neighbours are listed, so longer bonds may be left out.", "Spin–orbit coupling is left out, though it is strong in the 5d shell of Hf, so any level or spin that involves that shell is less sure.", "The remaining notes are on the crystal's structure and ground state.", "The gap in r²SCAN is typically 20 to 30% too narrow, by our tests."], "caution": "Some of these results are doubtful; see the notes after them.", "structure": {"cell": {"a": 6.451, "c": 29.738}, "sites": [["Y", "12c", 0, 0, 0.1635], ["C", "18e", 0.2926, 0, 0.25], ["N", "36f", 0.0065, 0.4143, 0.9553]], "relaxed_in": "r²SCAN", "starting_structure": "a calculated one from the Materials Project"}, "values": {"host_band_gap_eV": 6.74, "stable_charges": [1, -1, -3], "further_charges_may_be_stable": true, "transition_levels": [{"charges": "+1/-1", "above_valence_band_eV": 5.29, "below_conduction_band_eV": 1.46}, {"charges": "-1/-3", "above_valence_band_eV": 6.13, "below_conduction_band_eV": 0.62}]}, "ground_state": {"method": "r²SCAN", "program": "our DFT code", "energy_above_hull_meV_per_atom": 7, "magnetic_order": "none"}, "notes_on_the_results": {"notes": ["VASP then ran DD-RSH-CAM on five of the defect's structures and on the perfect cell, with the atoms held. Those are the states that were stable in r²SCAN or might become so, with any other spin that lay lowest in PBEsol but that neither of the two could hold, and the hybrid hasn't tested any other charge. The valence-band top is the perfect cell's highest level, moved by r²SCAN's step from its k-point to the true top, and the gap of 6.7 eV is DD-RSH-CAM's by our DFT code. DD-RSH-CAM's share of exact exchange falls from 100% at short range to 28% at long range, which is the inverse of the crystal's electronic permittivity, and is half way between at 0.4 Å.", "As the Fermi level rises through the gap, the defect's charge goes from +1 to −1, then −3. (+1/−1) lies 5.29 eV above the valence-band top and 1.46 eV below the conduction-band bottom. It takes more than one electron at once, but there the charge 0 lies 0.06 eV higher, so near that a negative U isn't shown. (−1/−3) lies 6.13 eV above the valence-band top and 0.62 eV below the conduction-band bottom. It takes more than one electron at once (negative U), and there the charge −2 lies 0.31 eV higher.", "Counting from the valence-band top, the study from r²SCAN's energies, in HSE06's gap of 5.2 eV, has (+1/−1) at 4.12 eV; (−1/−3) at 5.06 eV. That puts (+1/−1) 1.10 eV and (−1/−3) 0.16 eV below HSE06's conduction-band bottom.", "At a charge of +1, it has 6 N at 2.15 to 2.20 Å, where Y had 6 N at 2.34 to 2.39 Å. At a charge of −1, it has 6 N at 1.94 to 2.37 Å, where Y had 6 N at 2.34 to 2.39 Å. At a charge of −3, it has 4 N at 2.12 to 2.56 Å and 2 C at 2.19 to 2.25 Å, where Y had 6 N at 2.34 to 2.39 Å (of which 2 N are now 2.71 to 3.45 Å away), and lies 1.0 Å off the site.", "At a charge of −3, DD-RSH-CAM leaves a force of 1.1 eV/Å, net of any in the perfect cell, on an atom, so that state might gain up to some tenths of an eV by relaxing.", "The remaining notes are on the crystal's structure and ground state.", "The crystal lies 7 meV per atom above another structure of this formula, one built by analogy with a form of Tm₂C₃N₆, in space group C2/m."]}, "run_times": {"this_property": ["Our DFT code, r²SCAN DFPT permittivity and Born charges with their ground state (22 atoms, 36 k-points, further k-points of its own for the field's response): 16 s on 16 vCPUs (AMD EPYC).", "Our DFT code, RPA@r²SCAN dielectric matrix at one q-point with its ground state (22 atoms, 4 k-points, 1,491 empty bands, 150 eV screening cutoff): 36 s on 16 vCPUs (AMD EPYC).", "Our DFT code, DD-RSH-CAM single point (22 atoms, 25 k-points): 44 s on 16 vCPUs (AMD EPYC).", "Our DFT code, DD-RSH-CAM's screened stand-in single point with band energies (22 atoms, 25 k-points, bands at 4 k-points): 71 s on 16 vCPUs (AMD EPYC).", "Our DFT code, r²SCAN single point (22 atoms, 36 k-points): 7 s on 4 vCPUs (AMD EPYC).", "Our DFT code, HSE06 single point with band energies (22 atoms, 25 k-points, bands at 4 k-points): 77 s on 16 vCPUs (AMD EPYC).", "Our DFT code, r²SCAN single point with band energies (22 atoms, 64 k-points, bands at 4 k-points): 10 s on 4 vCPUs (AMD EPYC).", "Our DFT code, r²SCAN DFPT Γ-point phonons, permittivity and Born charges with their ground state (22 atoms, 36 k-points, further k-points of its own for the field's response): 47 s on 16 vCPUs (Intel Xeon).", "pydefect, finite-size charge corrections, 27 runs: 2 to 3 s each on 4 vCPUs, summing to 57 s.", "Its runs, timed or not, include those on the perfect crystal, and the semilocal search for the defect's structures."]}}